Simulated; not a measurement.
{"title": "PH₃(g) → PH₂* + H*, at two neighbouring top atoms (bare C and bare C) on otherwise H-covered diamond(111)", "sort": "dissociative adsorption", "process": "epitaxy on diamond from the vapour, or its doping, pretreatment or contamination", "equation": "PH₃(g) → PH₂* + H*", "surface": "H-covered diamond(111): unreconstructed. Each dangling bond bears H, except at the reacting site. The site is two neighbouring top atoms (C and C), which are bare. What it costs to uncover a site isn't counted. In the equation, * marks a group on the surface.", "molecules": ["phosphine"], "series": [{"series": "dissociative adsorption, as the crystal changes (reaction: PH₃(g) → PH₂* + H*; face: (111); cover of the other sites: H; site: two neighbouring top atoms)", "what_changes": "the crystal", "here": "diamond, at two neighbouring top atoms (bare C and bare C)"}, {"series": "dissociative adsorption, as the face changes (reaction: PH₃(g) → PH₂* + H*; crystal: diamond; cover of the other sites: H)", "what_changes": "the face", "here": "(111), at two neighbouring top atoms (bare C and bare C)"}, {"series": "dissociative adsorption, as the reaction changes (crystal: diamond; face: (111); cover of the other sites: H; at two neighbouring top atoms (bare C and bare C))", "what_changes": "the reaction", "here": "PH₃(g) → PH₂* + H*"}], "method": {"slab": "The slab has 6 atomic layers, and was built at the bulk's r²SCAN+rVV10 lattice constants. Its lowest two layers are held, as is the underside's ending of H. The top's reconstruction and cover were chosen, and weren't tested against others. For this record DFT relaxed all but the 48 held atoms of the slab's 126 (C₉₆H₃₀), in a periodic cell of 10.06 by 10.06 Å at 120° (0.88 nm²) that is 22.5 Å high.", "dft": "Plane-wave PAW DFT in our DFT code, with a cutoff of 510 eV (around which the plane waves fade out), a 2×2 mesh of k-points shifted from Γ by 0.5 and 0.5 of a step, Gaussian smearing of 0.02 eV and a dipole correction. Each gas is one molecule in a box, at the same cutoff. Structures were converged on r²SCAN+rVV10's own forces, to 0.03 eV/Å unless a doubt says otherwise, by our optimiser, in which a learned potential only chooses the next point. Each energy is then a single point with a search for lower electronic states, magnetic ones included. The values in HSE06-D3(BJ), rev-vdW-DF2, RPBE and ωB97M-V are such single points on r²SCAN+rVV10's structures, and not those methods' own minima or saddles. RPBE has no dispersion term, so can put a state that dispersion binds, as it does a large adsorbed molecule, far too high.", "search": "Paths were searched with the potential PET-MAD (PET-MAD-S 1.6, learned from r²SCAN without spin), with D3(BJ) added. From 2 choices of reacting atoms it relaxed 102 poses with the bonds half made, tried to climb from 8 of them to saddles, and drove the bonds from 10 other starts, and found 9 paths, repeats included. 2 of the lowest paths were then tried in DFT. The record gives one that runs downhill from the gas if there is one, and otherwise the lowest, preferring those without side reactions. Each saddle has a negative curvature in DFT, and was followed down on both sides. A lower path, or another reaction altogether, may exist. Any barrier between the gas and the path's start wasn't searched for in DFT.", "zero_point_terms": "They are harmonic, from the vibrations of 11 atoms at and around the reacting bonds, with all the others held. Each is for r²SCAN+rVV10's own states, and needn't suit a method whose value is between others.", "warnings": "The optimiser's points go through the program's interface for dynamics, which can warn of a trajectory's energy whenever the search jumps to an unrelated structure. A real change of electronic state at a given structure shows against its single point, and is then listed as a doubt."}, "known_errors": ["This sort of step missed our check against measurements. Against 3 measured activation energies of hydrides' and HCl's sticking on Si(001) and Ge(001), with zero-point terms added and the lowest of our mechanisms for each, r²SCAN+rVV10 was off by 0.33 eV on average (98% of their mean size), and too low in each. On the same structures the error was 0.26 eV (77%) in HSE06-D3(BJ), 0.21 eV (62%) in rev-vdW-DF2, 0.19 eV (57%) in RPBE. An apparent activation energy of sticking is only a rough measure of the saddle's energy from the gas.", "In 94 random steps of this kind, a second search with two to four times the tries found a path more than 0.1 eV lower, or one with no barrier, in 6, where barriers averaged 1.0 eV. Six slower ones hadn't ended, and neither search can find a mechanism that wasn't among its routes.", "On our structures, mostly of non-metals, VASP's single points repeated 133 of r²SCAN+rVV10's barriers to 0.008 eV on average (1% of their mean size), and 159 reaction energies to 0.012 eV (1%). A finer k-mesh moved such values by under 0.01 eV on average (under 1%), and by 0.17 eV at most.", "Energies are electronic ones, extrapolated to no smearing, with no zero-point, thermal or entropy terms and no spin–orbit coupling. They hold for this slab and coverage, and the slab's size wasn't varied for this case."], "doubts": ["Some of these results are doubtful; see the notes after them."], "reacting_bonds": {"site_and_mechanism": "PH₂ goes to a surface C atom and H to the other", "bonds_to_form": ["P127–C6", "H128–C1"], "bonds_to_break": ["P127–H128"]}, "outcome": "One saddle was found on the path.", "values": [{"quantity": "barrier", "definition": "The energy of the saddle less that of the path's start.", "eV": {"r²SCAN+rVV10": 0.03, "HSE06-D3(BJ)": 0.05, "rev-vdW-DF2": -0.02, "RPBE": 0.06, "ωB97M-V": 0.14}, "agreement": "The slab's 4 methods with dispersion lie on both sides of zero, and span 0.16 eV.", "zero_point_term_to_add_eV": {"r²SCAN+rVV10": -0.03}}, {"quantity": "saddle's energy from the gas", "definition": "The energy of the saddle less that of the reactants apart. It's negative where the saddle lies below the gas's level.", "eV": {"r²SCAN+rVV10": -0.24, "HSE06-D3(BJ)": -0.26, "rev-vdW-DF2": -0.3, "RPBE": 0.17, "ωB97M-V": -0.17}, "agreement": "The slab's 4 methods with dispersion agree on the sign, and span 0.13 eV, or 54% of r²SCAN+rVV10's value. RPBE, without dispersion, has the opposite sign to r²SCAN+rVV10.", "zero_point_term_to_add_eV": {"r²SCAN+rVV10": 0.0}}, {"quantity": "reverse barrier", "definition": "The energy of the saddle less that of the path's end.", "eV": {"r²SCAN+rVV10": 3.03, "HSE06-D3(BJ)": 3.34, "rev-vdW-DF2": 3.17, "RPBE": 2.69, "ωB97M-V": 3.66}, "agreement": "The slab's 4 methods with dispersion span 0.63 eV, or 21% of r²SCAN+rVV10's value.", "zero_point_term_to_add_eV": {"r²SCAN+rVV10": -0.23}}, {"quantity": "largest rise", "definition": "Each method's own largest rise from one state to a later one, between the reactants and the products, among the states that it calculated. In r²SCAN+rVV10 it's from the path's start to the saddle.", "eV": {"r²SCAN+rVV10": 0.03, "HSE06-D3(BJ)": 0.05, "rev-vdW-DF2": 0.0, "RPBE": 0.17, "ωB97M-V": 0.14}, "agreement": "The slab's 4 methods with dispersion span 0.14 eV.", "zero_point_term_to_add_eV": {"r²SCAN+rVV10": -0.03}}, {"quantity": "adsorption energy", "definition": "The energy of the path's start less that of the reactants apart. It's negative where the gas binds, before it reacts. Only places near the reacting sites were searched.", "eV": {"r²SCAN+rVV10": -0.27, "HSE06-D3(BJ)": -0.31, "rev-vdW-DF2": -0.28, "RPBE": 0.11, "ωB97M-V": -0.32}, "agreement": "The slab's 4 methods with dispersion agree on the sign, and span 0.05 eV, or 19% of r²SCAN+rVV10's value. RPBE, without dispersion, has the opposite sign to r²SCAN+rVV10.", "zero_point_term_to_add_eV": {"r²SCAN+rVV10": 0.04}}, {"quantity": "reaction energy", "definition": "The energy of the path's end less that of the reactants apart. It's negative where the step releases energy. The product is the minimum in which this path ends, and may not be the lowest.", "eV": {"r²SCAN+rVV10": -3.27, "HSE06-D3(BJ)": -3.6, "rev-vdW-DF2": -3.46, "RPBE": -2.53, "ωB97M-V": -3.83}, "agreement": "The slab's 4 methods with dispersion agree on the sign, and span 0.56 eV, or 17% of r²SCAN+rVV10's value. RPBE, without dispersion, has the same sign as r²SCAN+rVV10.", "zero_point_term_to_add_eV": {"r²SCAN+rVV10": 0.23}}], "rate_constants": {"about": "log₁₀ of rates in s⁻¹ over one saddle at one site, by harmonic transition-state theory. Each takes its method's energies, and r²SCAN+rVV10's quantum vibrations of the atoms that the zero-point terms cover, with those under 50 cm⁻¹ raised to that. The spread is that of the methods with dispersion. It isn't the whole error, since tunnelling, other paths, anharmonic motion and the other atoms' entropy are left out. None is given where a barrier is too low for the theory, or from a molecule that the method binds by under 3kT. They haven't been checked against measurements, and aren't rates of growth or etching.", "tables": [{"of": "From the gas over the saddle. It's for a free site and an ideal gas at 1 Torr, and holds while adsorbed molecules mostly desorb again. None is given where they would mostly fill the site.", "rates": [{"celsius": 700, "log10_per_second": {"r²SCAN+rVV10": 4.3, "HSE06-D3(BJ)": 4.4, "rev-vdW-DF2": 4.6, "RPBE": 2.3, "ωB97M-V": 4.0}, "spread_in_decades": 0.6}, {"celsius": 900, "log10_per_second": {"r²SCAN+rVV10": 4.3, "HSE06-D3(BJ)": 4.3, "rev-vdW-DF2": 4.5, "RPBE": 2.5, "ωB97M-V": 4.0}, "spread_in_decades": 0.5}, {"celsius": 1100, "log10_per_second": {"r²SCAN+rVV10": 4.2, "HSE06-D3(BJ)": 4.3, "rev-vdW-DF2": 4.4, "RPBE": 2.8, "ωB97M-V": 4.0}, "spread_in_decades": 0.4}]}, {"of": "From the path's start over the saddle. The molecule can desorb instead, so this doesn't rank gases by how readily they react.", "rates": [{"celsius": 700, "log10_per_second": {"r²SCAN+rVV10": null, "HSE06-D3(BJ)": null, "rev-vdW-DF2": null, "RPBE": null, "ωB97M-V": 11.4}}]}, {"of": "Backwards from the path's end over the saddle.", "rates": [{"celsius": 700, "log10_per_second": {"r²SCAN+rVV10": 0.3, "HSE06-D3(BJ)": -1.3, "rev-vdW-DF2": -0.4, "RPBE": 2.1, "ωB97M-V": -2.9}, "spread_in_decades": 3.2}, {"celsius": 900, "log10_per_second": {"r²SCAN+rVV10": 2.9, "HSE06-D3(BJ)": 1.6, "rev-vdW-DF2": 2.3, "RPBE": 4.4, "ωB97M-V": 0.3}, "spread_in_decades": 2.6}, {"celsius": 1100, "log10_per_second": {"r²SCAN+rVV10": 4.8, "HSE06-D3(BJ)": 3.6, "rev-vdW-DF2": 4.3, "RPBE": 6.0, "ωB97M-V": 2.5}, "spread_in_decades": 2.3}]}]}, "notes": ["Where two minima follow each other on the path, the saddle between them wasn't located. They can differ in conformation or in bonding.", "In the potential, 2 of the 9 paths that were found reached the product with no saddle.", "rev-vdW-DF2's values are less sure, since the program warned of the path's start (changed order).", "RPBE's values are less sure, since the program warned of the path's start (changed order)."], "states": {"about": "All of these are r²SCAN+rVV10's, unless a key names another method. An atom's number is its place in the cell, and a bonded neighbour is any atom within about 1.3 times the sum of the covalent radii, which at a saddle can be a mere contact. Energies count from the surface before the step, with any arriving gas far away. An imaginary wavenumber is from DFT's curvature along a direction that the optimiser's model gave, so its size is a lower limit. Stiff vibrations are the harmonic ones above 1300 cm⁻¹, of the atoms around the reacting bonds alone. Atoms' moments are Hirshfeld's. A slab's gap and edges are those of the whole thin slab at its k-points, surface states and underside included, so they aren't the material's own. Those points omit Γ, so they can overstate even the slab's gap, and serve only to compare states. Where a molecule has no bound empty level, its LUMO is a state of its box. The dipole is the whole cell's, and is positive where its positive end is on top.", "in_order": [{"state": "the surface before the step", "is": "a minimum", "bonded_neighbours_Å": {"C1": "C17 1.50, C29 1.50, C18 1.50", "C6": "C22 1.50, C23 1.50, C18 1.50"}, "bader_charges_e": {"C1": -0.09, "C6": -0.09}, "moments_muB": {"cell": 2.0, "C1": 0.6, "C6": 0.6}, "gap_eV": {"r²SCAN+rVV10": 2.11, "HSE06-D3(BJ)": 2.77}, "band_edges_from_the_vacuum_eV": {"r²SCAN+rVV10": {"highest_filled": -3.97, "lowest_empty": -1.86}, "HSE06-D3(BJ)": {"highest_filled": -4.32, "lowest_empty": -1.55}}, "dipole_e_Å": -0.19}, {"state": "the arriving gas", "is": "a molecule of PH₃", "lengths_Å": {"P127–H128": 1.42}, "stiff_vibrations_per_cm": [2395, 2403, 2405], "bonded_neighbours_Å": {"P127": "H128 1.42, H129 1.42, H130 1.42", "H128": "P127 1.42"}, "bader_charges_e": {"P127": 1.52, "H128": -0.51}, "homo_lumo_gap_eV": {"r²SCAN+rVV10": 6.77, "HSE06-D3(BJ)": 6.92}}, {"state": "the path's start", "is": "a minimum", "energy_eV": -0.27, "lengths_Å": {"P127–C6": 3.31, "H128–C1": 2.85, "P127–H128": 1.42}, "stiff_vibrations_per_cm": [2348, 2372, 2400], "bonded_neighbours_Å": {"C1": "C17 1.50, C18 1.50, C29 1.50", "C6": "C22 1.50, C18 1.50, C23 1.50", "P127": "H129 1.42, H128 1.42, H130 1.43", "H128": "P127 1.42"}, "bader_charges_e": {"C1": -0.09, "C6": -0.09, "P127": 1.5, "H128": -0.5, "sum over the atoms from the gas": -0.02}, "moments_muB": {"cell": 2.0, "C1": 0.59, "C6": 0.57}, "gap_eV": {"r²SCAN+rVV10": 1.93, "HSE06-D3(BJ)": 2.63}, "dipole_e_Å": -0.21}, {"state": "intermediate 1", "is": "a minimum", "energy_eV": -0.24, "lengths_Å": {"P127–C6": 3.78, "H128–C1": 2.29, "P127–H128": 1.44}}, {"state": "the saddle", "is": "a saddle", "energy_eV": -0.24, "lengths_Å": {"P127–C6": 3.92, "H128–C1": 1.84, "P127–H128": 1.49}, "angles_deg": {"H128–P127–C6": 44, "P127–H128–C1": 172}, "imaginary_wavenumber_per_cm": 55, "stiff_vibrations_per_cm": [1560, 2377, 2384], "bonded_neighbours_Å": {"C1": "C18 1.50, C17 1.50, C29 1.50", "C6": "C18 1.49, C23 1.50, C22 1.50", "P127": "H129 1.42, H130 1.42, H128 1.49", "H128": "P127 1.49"}, "bader_charges_e": {"C1": -0.09, "C6": -0.08, "P127": 1.25, "H128": -0.28, "sum over the atoms from the gas": -0.04}, "moments_muB": {"cell": 0.0, "C6": 0.57, "C1": -0.46, "P127": -0.15}, "gap_eV": {"r²SCAN+rVV10": 1.83, "HSE06-D3(BJ)": 2.46}, "dipole_e_Å": -0.37}, {"state": "intermediate 2", "is": "a minimum", "energy_eV": -3.23, "lengths_Å": {"P127–C6": 1.94, "H128–C1": 1.1, "P127–H128": 2.65}, "stiff_vibrations_per_cm": [1309, 1330, 2417, 2424, 2935], "bonded_neighbours_Å": {"C1": "H128 1.10, C29 1.53, C18 1.53, C17 1.54", "C6": "C22 1.55, C18 1.55, C23 1.55, P127 1.94", "P127": "H129 1.41, H130 1.41, C6 1.94", "H128": "C1 1.10"}, "bader_charges_e": {"C1": 0.02, "C6": -0.34, "P127": 1.31, "H128": -0.04, "sum over the atoms from the gas": 0.21}, "gap_eV": {"r²SCAN+rVV10": 3.42, "HSE06-D3(BJ)": 3.82}, "dipole_e_Å": -0.19}, {"state": "the path's end", "is": "a minimum", "energy_eV": -3.27, "lengths_Å": {"P127–C6": 1.94, "H128–C1": 1.1, "P127–H128": 2.57}, "stiff_vibrations_per_cm": [1318, 1330, 2404, 2409, 2947], "bonded_neighbours_Å": {"C1": "H128 1.10, C29 1.53, C18 1.53, C17 1.53", "C6": "C23 1.55, C22 1.55, C18 1.55, P127 1.94", "P127": "H129 1.42, H130 1.42, C6 1.94", "H128": "C1 1.10"}, "bader_charges_e": {"C1": 0.01, "C6": -0.34, "P127": 1.3, "H128": -0.02, "sum over the atoms from the gas": 0.22}, "gap_eV": {"r²SCAN+rVV10": 3.42, "HSE06-D3(BJ)": 3.82}, "dipole_e_Å": -0.2}]}, "structures": {"about": "Positions in Å of the reacting groups and the atoms that hold them, with the vacuum along +z. The slab is periodic in its plane, so two bonded atoms may be printed a cell apart. The minima and saddles are r²SCAN+rVV10's.", "the path's start": "C1 1.26 0.73 11.59; C6 2.51 2.91 11.59; C17 0.00 1.45 11.21; C18 2.51 1.45 11.23; C22 1.26 3.63 11.21; C23 3.77 3.63 11.21; C29 1.26 -0.72 11.21; P127 2.49 2.58 14.88; H128 1.76 1.53 14.27; H129 1.44 3.52 14.71; H130 2.06 2.24 16.20", "the saddle": "C1 1.26 0.72 11.59; C6 2.52 2.91 11.59; C17 0.00 1.45 11.21; C18 2.51 1.46 11.23; C22 1.26 3.63 11.21; C23 3.77 3.63 11.21; C29 1.26 -0.72 11.21; P127 1.50 1.04 14.89; H128 1.34 0.80 13.43; H129 1.69 2.44 14.69; H130 0.10 1.19 15.08", "the path's end": "C1 1.25 0.72 11.68; C6 2.52 2.90 11.75; C17 0.00 1.45 11.19; C18 2.52 1.45 11.21; C22 1.26 3.63 11.22; C23 3.78 3.63 11.22; C29 1.26 -0.73 11.19; P127 2.52 2.73 13.68; H128 1.24 0.70 12.78; H129 3.53 3.67 14.00; H130 1.49 3.65 14.01"}, "notes_on_the_results": {"doubts": ["The total spin changes between the path's start and intermediate 1. The crossing between the spin states wasn't calculated, and may lie higher or slow the step.", "The single point of the surface before the step has a force of 0.12 eV/Å, where the run that made its structure had 0.01.", "The program warned of the electronic state or energy of the surface before the step (changed order).", "The program warned of the electronic state or energy of intermediate 1 (changed order).", "The program warned of the electronic state or energy of the saddle (changed order)."]}, "run_times": ["relaxations with the learned potential PET-MAD and D3(BJ) (126 atoms): 56 s on 8 vCPUs (AMD EPYC).", "r²SCAN+rVV10 relaxation in our DFT code, with the learned potential PET-MAD choosing the steps, 6 runs (126 to 130 atoms): 59 to 213 s each on 16 vCPUs (AMD EPYC, Intel Xeon, Intel Xeon 6975P-C, Intel Xeon Platinum 8259CL).", "r²SCAN+rVV10 single point in our DFT code, with a search for lower electronic states, 11 runs (126 to 130 atoms): 65 to 321 s each on 16 vCPUs (AMD EPYC, Intel Xeon).", "search for the step's paths with the learned potential PET-MAD and D3(BJ) (130 atoms): 1,229 s on 16 vCPUs (AMD EPYC).", "r²SCAN+rVV10 relaxation of a molecule in our DFT code, with the learned potential PET-MAD choosing the steps, 2 runs (4 atoms): 12 to 22 s each on 8 vCPUs (AMD EPYC).", "r²SCAN+rVV10 single point of a molecule in our DFT code, with a search for lower electronic states (4 atoms): 16 s on 8 vCPUs (AMD EPYC).", "r²SCAN+rVV10 search for saddles and their ends in our DFT code, with the learned potential PET-MAD choosing the steps (130 atoms): 7,794 s on 16 vCPUs (Intel Xeon).", "rev-vdW-DF2 single point of a molecule in our DFT code, with a search for lower electronic states (4 atoms): 9 s on 8 vCPUs (AMD EPYC).", "RPBE single point of a molecule in our DFT code, with a search for lower electronic states (4 atoms): 6 s on 8 vCPUs (AMD EPYC).", "HSE06-D3(BJ) single point of a molecule in our DFT code, with a search for lower electronic states (4 atoms): 10 s on 8 vCPUs (AMD EPYC).", "ωB97M-V single point of a molecule in our DFT code, with a search for lower electronic states (4 atoms): 29 s on 8 vCPUs (AMD EPYC).", "rev-vdW-DF2 single point in our DFT code, with a search for lower electronic states (126 atoms): 77 s on 16 vCPUs (AMD EPYC).", "RPBE single point in our DFT code, with a search for lower electronic states (126 atoms): 71 s on 16 vCPUs (AMD EPYC).", "HSE06-D3(BJ) single point in our DFT code, with a search for lower electronic states (126 atoms): 399 s on 16 vCPUs (Intel Xeon).", "ωB97M-V single point in our DFT code, with a search for lower electronic states (126 atoms): 2,846 s on 16 vCPUs (Intel Xeon).", "rev-vdW-DF2 single points on 4 structures in our DFT code, with a search for lower electronic states (130 atoms): 762 s on 16 vCPUs (Intel Xeon).", "RPBE single points on 4 structures in our DFT code, with a search for lower electronic states (130 atoms): 170 s on 16 vCPUs (AMD EPYC).", "HSE06-D3(BJ) single points on 4 structures in our DFT code, with a search for lower electronic states (130 atoms): 1,698 s on 16 vCPUs (AMD EPYC).", "ωB97M-V single points on 4 structures in our DFT code, with a search for lower electronic states (130 atoms): 3,466 s on 16 vCPUs (AMD EPYC).", "r²SCAN+rVV10 force constants by finite differences in our DFT code, 5 runs (126 to 130 atoms): 691 to 1,246 s each on 16 vCPUs (AMD EPYC, Intel Xeon).", "r²SCAN+rVV10 force constants by finite differences in our DFT code (4 atoms): 36 s on 8 vCPUs (AMD EPYC)."]}